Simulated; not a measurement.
{"formula": "C6H6As2Cl4N2", "space_group": "P-1", "property": "orbital make-up of the electronic states", "method": {"name": "r²SCAN+rVV10, with Löwdin's projections of the states", "program": "our DFT code", "known_error": "In our tests on 61 crystals, our DFT code and VASP agreed within 0.05 eV on a centre and 1 point on a share nine times in ten, but another choice of orbitals often changes a share by 10 to 60% of itself, and typically moves a centre by 0.1 eV, or by 0.3 for an early metal's d and 0.7 for a metal's p."}, "notes": ["Our DFT code projects the states on free atoms' orbitals, made orthogonal by Löwdin's method, and our own script averages over energy, so counts and shares are approximate.", "A shell's centre is the mean energy of the middle 80% of its filled states, over all its element's atoms, and its marks are the means around their 10% and 90% points. Its count includes its share of the bonds, so a formally empty shell has one too.", "Energies are from the valence-band top, and states are counted down to −12 eV, or −17 for As 4s. A shell may have gaps between its marks, so its centre is a mean and needn't be a level. Weight in a distant band can pull a mark far out, and the centre too.", "The shares of the highest filled and the lowest empty state are means over any states that are degenerate with them. Those within 0.3 eV can differ, since a flatter band nearby can outweigh that state.", "The rest of the states lies in shells that aren't named, such as most elements' outer s, or in no orbital, as between the atoms.", "The remaining notes are on the crystal's structure and ground state.", "In a crystal of molecules, the gap in r²SCAN+rVV10 was typically 35 to 45% narrower than by G₀W₀ in our tests."], "caution": "Some of these results are doubtful; see the notes after them.", "values": {"filled_shells": {"C 2p": {"electrons_per_atom": 2.8, "centre_eV": -4.67, "lower_mark_eV": -8.8, "upper_mark_eV": -1.1}, "H 1s": {"electrons_per_atom": 0.7, "centre_eV": -5.09, "lower_mark_eV": -9.0, "upper_mark_eV": -3.0}, "As 4s": {"electrons_per_atom": 1.7, "centre_eV": -8.91, "lower_mark_eV": -15.1, "upper_mark_eV": -1.4}, "As 4p": {"electrons_per_atom": 2.0, "centre_eV": -3.98, "lower_mark_eV": -6.4, "upper_mark_eV": -1.2}, "N 2p": {"electrons_per_atom": 3.8, "centre_eV": -4.42, "lower_mark_eV": -10.3, "upper_mark_eV": -0.8}, "Cl 3p": {"electrons_per_atom": 5.3, "centre_eV": -2.53, "lower_mark_eV": -5.0, "upper_mark_eV": -1.2}}, "shares_within_0.3_eV_of_the_valence_band_top_percent": {"C 2p": 61, "N 2p": 25, "Cl 3p": 8, "As 4p": 3, "H 1s": 2, "As 4s": 1, "the rest": 2}, "shares_within_0.3_eV_of_the_conduction_band_bottom_percent": {"As 4p": 54, "Cl 3p": 23, "C 2p": 8, "As 4s": 3, "N 2p": 2, "the rest": 10}, "shares_of_the_highest_filled_state_percent": {"C 2p": 64, "N 2p": 23, "Cl 3p": 7, "As 4p": 3, "H 1s": 1, "As 4s": 1, "the rest": 2}, "shares_of_the_lowest_empty_state_percent": {"As 4p": 52, "Cl 3p": 23, "C 2p": 6, "As 4s": 5, "N 2p": 2, "the rest": 11}}, "structure": {"cell": {"a": 7.845, "b": 8.098, "c": 10.556, "alpha": 68.22, "beta": 68.71, "gamma": 80.01}, "sites": [["C", "2i", 0.095, 0.2325, 0.1938], ["C", "2i", 0.1191, 0.2222, 0.3207], ["C", "2i", 0.1699, 0.1012, 0.1315], ["C", "2i", 0.2177, 0.0768, 0.387], ["C", "2i", 0.2529, 0.0566, 0.5218], ["C", "2i", 0.2669, 0.9608, 0.2033], ["H", "2i", 0.0163, 0.3442, 0.1427], ["H", "2i", 0.0598, 0.3238, 0.3699], ["H", "2i", 0.1389, 0.1141, 0.5915], ["H", "2i", 0.1534, 0.1083, 0.0325], ["H", "2i", 0.2757, 0.9168, 0.5808], ["H", "2i", 0.3748, 0.1279, 0.4944], ["As", "2i", 0.3068, 0.6893, 0.0725], ["As", "2i", 0.4838, 0.7083, 0.3033], ["N", "2i", 0.2854, 0.9493, 0.3277], ["N", "2i", 0.3655, 0.8181, 0.1617], ["Cl", "2i", 0.0051, 0.6949, 0.1806], ["Cl", "2i", 0.2647, 0.5326, 0.4753], ["Cl", "2i", 0.3036, 0.9075, 0.8691], ["Cl", "2i", 0.3814, 0.5089, 0.8014]], "relaxed_in": "r²SCAN+rVV10", "starting_structure": "a measured one from the Crystallography Open Database"}, "ground_state": {"method": "r²SCAN+rVV10", "program": "our DFT code", "energy_above_hull_meV_per_atom": 206, "magnetic_order": "none"}, "notes_on_the_results": {"notes": ["What a shell has below the lowest energy that is counted, as in the 2s bands of N, O and F, is left out, so its count can be short. That limit may run through a band here, so the marks and centres of N 2p may depend on it.", "The remaining notes are on the crystal's structure and ground state.", "Its volume ends 6% smaller than in the measured structure from which it began. The calculation leaves out thermal and zero-point expansion."]}, "run_times": {"this_property": ["Our DFT code, r²SCAN+rVV10 single point with density of states (40 atoms, 48 k-points, 384-point k-mesh for the density of states): 1.9 min on 16 vCPUs (AMD EPYC)."]}}